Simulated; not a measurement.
{"series": "Loss of F from InFₙ(OH)₃₋ₙ as a radical, in the gas", "what_changes": "the number of F ligands, n", "about": "These values are gathered from the members' own records, and the series may have further members that aren't given here. A pair of members is compared in the methods that have both. The methods disagree on it if two put it in opposite orders, each by more than any stated margin, and it's otherwise too close to tell if one is within that margin. Signs are counted likewise. A percentage is null where the mean size is within the margin. Agreement between methods doesn't show that they're right.", "quantities": [{"quantity": "the reaction's enthalpy at 298 K, in kJ/mol", "methods_and_checks": ["Single points, in Gaussian bases, on PBE0-D3(BJ) structures, with shared vibrational and spin–orbit terms. CCSD(T) is in a triple-zeta basis, with MP2's correction to quadruple zeta. A member may never have been made. The check that follows covers only the members that are marked as within it. On 36 measured main-group bond enthalpies (nearly all to H, halogens or alkyls, and none of them to Ga or In), ωB97M-V is off by a mean of 10 kJ/mol (3.1%), and passes the marks that were set beforehand."], "members": [{"member": "InF(OH)2", "ωB97M-V": 448.4, "PBE0-D3(BJ)": 431.1, "r²SCAN-D4": 437.6, "ωB97M(2)": 447.5, "CCSD(T)": 447.1}, {"member": "InF2(OH)", "ωB97M-V": 436.0, "PBE0-D3(BJ)": 418.8, "r²SCAN-D4": 426.3, "ωB97M(2)": 435.1, "CCSD(T)": 435.0}, {"member": "InF3", "ωB97M-V": 425.8, "PBE0-D3(BJ)": 409.1, "r²SCAN-D4": 417.9, "ωB97M(2)": 424.4, "CCSD(T)": 424.9}], "agreement": {"margin": 4.0, "all methods": {"on_each_member's_sign": {"agree": 3, "disagree": 0}, "on_each_pair's_order": {"agree": 3, "disagree": 0}}, "PBE0-D3(BJ) against ωB97M-V": {"on_each_member's_sign": {"agree": 3, "disagree": 0}, "on_each_pair's_order": {"agree": 3, "disagree": 0}, "mean_difference": -17.1, "mean_absolute_difference_as_percent_of_the_mean_size": 3.9, "mean_absolute_difference_in_changes_between_members_as_percent_of_their_mean_size": 2.7}, "r²SCAN-D4 against ωB97M-V": {"on_each_member's_sign": {"agree": 3, "disagree": 0}, "on_each_pair's_order": {"agree": 3, "disagree": 0}, "mean_difference": -9.47, "mean_absolute_difference_as_percent_of_the_mean_size": 2.2, "mean_absolute_difference_in_changes_between_members_as_percent_of_their_mean_size": 12.8}, "ωB97M(2) against ωB97M-V": {"on_each_member's_sign": {"agree": 3, "disagree": 0}, "on_each_pair's_order": {"agree": 3, "disagree": 0}, "mean_difference": -1.07, "mean_absolute_difference_as_percent_of_the_mean_size": 0.2, "mean_absolute_difference_in_changes_between_members_as_percent_of_their_mean_size": 2.2}, "CCSD(T) against ωB97M-V": {"on_each_member's_sign": {"agree": 3, "disagree": 0}, "on_each_pair's_order": {"agree": 3, "disagree": 0}, "mean_difference": -1.07, "mean_absolute_difference_as_percent_of_the_mean_size": 0.2, "mean_absolute_difference_in_changes_between_members_as_percent_of_their_mean_size": 1.8}}}, {"quantity": "the length of the bond that breaks, in Å", "methods_and_checks": ["Relaxed in PBE0-D3(BJ), in the DFT code. On 33 measured gas-phase bond lengths, PBE0-D3(BJ) is off by a mean of 0.009 Å (0.5%), and passes the marks that were set beforehand."], "members": [{"member": "InF(OH)2", "PBE0-D3(BJ)": 1.953}, {"member": "InF2(OH)", "PBE0-D3(BJ)": 1.935}, {"member": "InF3", "PBE0-D3(BJ)": 1.919}]}]}